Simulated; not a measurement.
{"material": "amorphous Zn₇₄Ge₂₆ oxide", "family": "amorphous oxide semiconductors", "design": {"base": "Zn", "second": "Ge", "second_percent": 26, "third": null, "third_percent": 0, "fourth": null, "fourth_percent": 0}, "nominal_atomic_percent": {"Ge": 11.5, "O": 55.75, "Zn": 32.74}, "method": "One cell of this glass, which learned potentials quenched from the melt and DFT then relaxed. One cell's values scatter about the glass's. Springs kept the hot anions from pairing. So fast a quench leaves more disorder than a real glass has, and the composition may really crystallise or unmix. VASP then calculated the cells in r²SCAN+rVV10 at one k-point, without spin. A cell counts as relaxed if no force is over 0.15 eV/Å. A learned potential proposes how the ions follow a strain or a field, and directions in which it slides are pinned. That can leave one cell's modulus a fifth too high. The moduli are Voigt's averages, an upper bound. Neighbours are counted within 1.32 times the cation's usual distance to its three nearest anions, and their means are over the cations. The mean bond length averages each kind of bond's median. The formation energy is from the elements' crystals and molecules, whose runs had their own cutoff and k-meshes, with no correction. The electrons' responses are plain r²SCAN's. The spectrum is of independent electrons on a finer mesh, with the empty bands raised by HSE06's shift. Tauc's line is fitted where α is 30,000 to 200,000 per cm, and no gap is given where it ends well below the cells' lowest transitions. The index is at 633 nm, from ε∞ in a finite field, with that spectrum's dispersion.", "check_against_measurements": {"summary": "Against measurements on dense films and bulk glasses of oxides and oxynitrides, this method's mean error, and its root-mean-square error in a change, were: density 1% low and 5% (45 cases); Young's modulus 18% low and 21% (29 cases); index 1% high and 3% (34 cases); dielectric constant κ 3% low and 37% (76 cases); Tauc gap 13% low and 23% (31 cases, and 1 with no value). Over amorphous materials of all sorts, they were 1% high and 2% for 50 bond lengths, and 1% high and 13% for 53 coordination numbers. No formation energy or thermal conductivity was compared.", "properties": {"density": {"bar": "met", "least_change_taken_as_resolved": "12%"}, "Young's modulus": {"bar": "missed, with an error in a change of 21% (23% among films), against a bar of 11% and 64% for predicting no change", "least_change_taken_as_resolved": "26%"}, "refractive index": {"bar": "missed, with an error in a change of 4.1% among films, against a bar of 3.5% and 19% for predicting no change", "least_change_taken_as_resolved": "7%"}, "dielectric constant κ": {"bar": "missed, with an error in a change of 37% (45% among films), against a bar of 15% and 90% for predicting no change", "least_change_taken_as_resolved": "57%"}, "mean bond length": {"bar": "missed, with an error in a change of 2.7% among films, against a bar of 2% and 22% for predicting no change", "least_change_taken_as_resolved": "4%"}, "mean coordination number": {"bar": "missed, with an error in a change of 13% (15% among films), against a bar of 10% and 69% for predicting no change", "least_change_taken_as_resolved": "17%"}}}, "atoms_in_the_cell": {"Ge": 11, "O": 55, "Zn": 33}, "density_g_per_cm3": 5.142, "youngs_modulus_gpa": 78.705, "mean_coordination": 4.136, "mean_bond_length_angstrom": 1.929, "formation_energy_ev_per_atom": -1.622, "bulk_modulus_gpa": 76.62, "shear_modulus_gpa": 29.615, "failures": [], "structure_from_the_learned_potential": {"cubic_cell_side_angstrom": 10.797, "positions_angstrom": {"Ge": [[4.5, 6.57, 2.637], [8.418, 1.729, 8.881], [2.111, 8.877, 1.742], [0.825, 0.128, 5.96], [2.956, 3.68, 10.233], [8.368, 6.703, 8.612], [2.159, 6.922, 9.907], [8.467, 3.974, 1.703], [7.431, 10.776, 6.473], [4.377, 6.475, 8.095], [4.614, 3.072, 5.308]], "O": [[4.616, 3.806, 0.028], [8.66, 0.335, 7.726], [1.422, 8.102, 8.783], [5.196, 7.805, 7.31], [0.038, 0.483, 4.371], [5.501, 6.945, 4.099], [6.228, 4.001, 5.229], [4.977, 1.215, 1.306], [0.786, 5.588, 3.626], [2.662, 2.882, 8.721], [0.789, 0.207, 8.983], [7.943, 2.977, 7.778], [1.422, 2.796, 3.516], [9.907, 2.193, 9.665], [0.112, 1.213, 1.628], [9.626, 9.704, 10.432], [8.166, 5.169, 2.978], [8.351, 2.499, 2.703], [2.34, 7.926, 5.214], [4.476, 2.288, 3.748], [0.103, 9.45, 6.61], [2.742, 6.137, 7.548], [2.341, 2.886, 0.867], [8.095, 5.607, 7.256], [9.444, 3.828, 5.184], [0.583, 8.863, 2.622], [8.244, 10.191, 2.385], [7.236, 3.949, 0.47], [5.179, 9.874, 4.281], [10.056, 4.23, 0.984], [1.33, 7.531, 0.547], [7.512, 1.019, 5.061], [0.317, 4.135, 8.006], [5.213, 4.987, 8.393], [6.944, 6.783, 9.63], [4.032, 10.452, 8.969], [3.24, 7.756, 2.551], [3.897, 4.938, 2.888], [2.787, 10.327, 2.936], [5.938, 10.429, 7.237], [3.921, 7.102, 9.745], [5.615, 6.475, 1.314], [8.774, 8.249, 7.883], [6.164, 9.386, 10.649], [7.625, 9.25, 5.507], [9.703, 7.448, 4.418], [7.327, 1.141, 10.115], [1.879, 5.162, 10.149], [5.006, 2.23, 6.747], [2.735, 9.795, 0.403], [8.665, 7.56, 1.326], [3.183, 4.044, 5.633], [9.784, 6.332, 9.601], [2.6, 10.794, 6.039], [0.456, 1.728, 6.588]], "Zn": [[6.656, 5.479, 4.036], [0.968, 7.443, 3.985], [6.931, 7.721, 0.614], [5.73, 8.375, 5.516], [6.526, 4.185, 7.285], [9.458, 4.188, 7.098], [9.281, 8.279, 6.028], [9.761, 5.487, 4.097], [2.255, 9.875, 9.295], [2.284, 4.57, 3.993], [4.542, 10.549, 0.113], [7.884, 10.225, 0.327], [0.778, 2.117, 8.454], [0.121, 2.631, 4.899], [2.196, 4.279, 7.324], [5.637, 9.202, 8.75], [3.244, 9.476, 4.666], [4.55, 0.458, 3.03], [9.436, 0.842, 2.802], [1.769, 7.88, 6.94], [1.47, 0.858, 2.995], [4.134, 0.665, 7.337], [0.642, 3.181, 1.765], [9.351, 8.499, 2.798], [10.56, 4.571, 9.865], [3.988, 3.125, 1.999], [6.187, 2.329, 0.347], [7.84, 2.855, 4.62], [10.06, 9.694, 8.488], [7.001, 10.267, 3.792], [10.747, 0.531, 10.703], [10.142, 7.79, 0.15], [5.897, 5.291, 10.466]]}}, "structure_relaxed_by_dft": {"cubic_cell_side_angstrom": 10.74, "positions_angstrom": {"Ge": [[4.474, 6.534, 2.623], [8.407, 1.741, 8.84], [2.078, 8.844, 1.712], [0.832, 0.108, 5.926], [2.938, 3.634, 10.184], [8.286, 6.675, 8.557], [2.123, 6.856, 9.817], [8.401, 3.959, 1.654], [7.438, 10.738, 6.443], [4.36, 6.465, 8.082], [4.588, 3.073, 5.294]], "O": [[4.594, 3.776, 0.043], [8.698, 0.359, 7.675], [1.35, 8.067, 8.736], [5.167, 7.792, 7.284], [0.029, 0.477, 4.348], [5.455, 6.936, 4.095], [6.193, 3.995, 5.201], [4.949, 1.225, 1.313], [0.785, 5.54, 3.458], [2.654, 2.84, 8.662], [0.773, 0.206, 8.93], [7.915, 2.979, 7.733], [1.455, 2.782, 3.521], [9.884, 2.246, 9.64], [0.113, 1.24, 1.634], [9.591, 9.64, 10.405], [8.085, 5.128, 2.945], [8.235, 2.466, 2.626], [2.348, 7.784, 5.179], [4.455, 2.262, 3.753], [0.112, 9.359, 6.56], [2.69, 6.129, 7.607], [2.317, 2.832, 0.868], [8.007, 5.605, 7.176], [9.392, 3.808, 5.117], [0.56, 8.829, 2.617], [8.208, 10.124, 2.365], [7.228, 3.937, 0.364], [5.16, 9.821, 4.279], [10.006, 4.238, 0.993], [1.326, 7.486, 0.541], [7.491, 1.027, 5.021], [0.313, 4.14, 7.923], [5.153, 4.947, 8.363], [6.851, 6.795, 9.561], [4.023, 10.38, 8.918], [3.231, 7.731, 2.509], [3.893, 4.896, 2.885], [2.773, 10.252, 2.928], [5.964, 10.412, 7.252], [3.896, 7.089, 9.729], [5.613, 6.416, 1.324], [8.699, 8.235, 7.855], [6.119, 9.353, 10.646], [7.606, 9.208, 5.473], [9.661, 7.371, 4.402], [7.307, 1.13, 10.057], [1.847, 5.103, 10.126], [4.987, 2.246, 6.748], [2.644, 9.826, 0.391], [8.623, 7.455, 1.343], [3.179, 4.083, 5.621], [9.699, 6.266, 9.538], [2.607, 10.665, 6.024], [0.523, 1.721, 6.553]], "Zn": [[6.612, 5.479, 4.028], [0.961, 7.382, 3.94], [6.899, 7.692, 0.64], [5.724, 8.329, 5.51], [6.457, 4.125, 7.26], [9.392, 4.206, 7.022], [9.227, 8.196, 6.005], [9.718, 5.436, 3.998], [2.247, 9.812, 9.208], [2.274, 4.575, 3.982], [4.482, 10.517, 0.114], [7.848, 10.184, 0.333], [0.785, 2.112, 8.413], [0.132, 2.618, 4.887], [2.182, 4.262, 7.288], [5.66, 9.157, 8.739], [3.236, 9.351, 4.63], [4.528, 0.444, 3.03], [9.383, 0.847, 2.792], [1.704, 7.848, 6.887], [1.487, 0.867, 2.974], [4.134, 0.643, 7.285], [0.652, 3.226, 1.795], [9.304, 8.452, 2.787], [10.457, 4.49, 9.802], [3.963, 3.079, 2.003], [6.158, 2.321, 0.331], [7.777, 2.854, 4.55], [10.028, 9.617, 8.461], [6.971, 10.21, 3.762], [0.003, 0.508, 10.677], [10.089, 7.717, 0.162], [5.853, 5.272, 10.411]]}}, "run_times": ["melt and quench on the learned potential PET-MAD-S 1.6 (with VASP's single points, to correct its pressure), 6 runs (97 to 102 atoms): 2,395 to 4,018 s each on 16 vCPUs (AMD EPYC, Intel Xeon).", "r²SCAN+rVV10 relaxation in VASP, 6 runs (97 to 102 atoms): 565 to 9,351 s each on 16 vCPUs (AMD EPYC, Intel Xeon).", "r²SCAN response to a field in VASP, 3 runs (97 to 102 atoms): 2,209 to 2,378 s each on 16 vCPUs (AMD EPYC, Intel Xeon).", "r²SCAN+rVV10 force constants in VASP, 3 runs (97 to 102 atoms): 1,320 to 2,839 s each on 16 vCPUs (AMD EPYC, Intel Xeon).", "r²SCAN+rVV10 elastic constants in VASP, 5 runs (97 to 102 atoms): 1,695 to 3,704 s each on 16 vCPUs (AMD EPYC, Intel Xeon).", "HSE06 levels in VASP, 3 runs (97 to 102 atoms): 283 to 341 s each on 16 vCPUs (AMD EPYC).", "r²SCAN optical spectrum in VASP, 3 runs (97 to 102 atoms): 2,099 to 2,667 s each on 16 vCPUs (AMD EPYC)."]}